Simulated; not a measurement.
{"formula": "Zr5CoPt2", "space_group": "Pbam", "property": "Bader charges", "method": {"name": "r²SCAN, with Bader's analysis of the density", "program": "our DFT code", "known_error": "In our tests on over 100 crystals, our DFT code's and VASP's mean charges of an element differed by 0.01 e in the median, and by about 0.3 e at most, in perchlorates, where our DFT code's match a calculation with all the electrons."}, "notes": ["Sites are numbered by element in the order of the structure's list, and are given only where an element's atoms differ by 0.05 e or more.", "A Bader charge is not an oxidation state: in a salt it's usually smaller, and in an alloy it also counts how the atoms share the space.", "Our own script averages the atoms' charges, and gives any maximum of the density on a bond between two like atoms of a non-metal or metalloid to those atoms.", "Electrons between the atoms, as in an electride, count as an atom's unless the density has a maximum there.", "The values leave out spin–orbit coupling.", "The remaining notes are on the crystal's structure and ground state.", "r²SCAN puts the magnetic metals Cr, Fe and Co too low in energy beside many of their compounds, so one that has been made can seem unstable, most of all where that element is among its competing phases."], "values": {"mean_charges_e": {"Zr": 1.37, "Co": -2.05, "Pt": -2.39}, "charges_of_unlike_sites_e": {"Zr1": 1.22, "Zr2": 1.6, "Zr3": 1.21}, "mean_basin_volumes_Å3": {"Zr": 15.7, "Co": 21.9, "Pt": 28.9}}, "structure": {"cell": {"a": 7.672, "b": 11.115, "c": 3.712}, "sites": [["Zr", "2a", 0, 0, 0], ["Zr", "4g", 0.1478, 0.2913, 0], ["Zr", "4h", 0.1792, 0.5706, 0.5], ["Co", "2c", 0, 0.5, 0], ["Pt", "4h", 0.0735, 0.8263, 0.5]], "relaxed_in": "r²SCAN", "starting_structure": "a calculated one from the Alexandria database"}, "ground_state": {"method": "r²SCAN", "program": "our DFT code", "energy_above_hull_meV_per_atom": 62, "magnetic_order": "none"}, "run_times": {"this_property": ["Our DFT code, r²SCAN single point with Bader charges (16 atoms, 300 k-points): 46 s on 16 vCPUs (Intel Xeon)."]}}